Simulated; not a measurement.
{"property": "capture of carriers at a defect's level", "host": "α-Al₂O₃", "formula": "Al2O3", "space_group": "R-3c", "defect": "Cl on a site of O next to a vacancy of O", "symbol": "Cl_O–v_O", "level": "(+1/0)", "series": ["Capture at the levels of Cl_O–v_O in α-Al₂O₃", "Capture at the (+1/0) level of Cl_O in α-Al₂O₃, alone and with a neighbouring defect", "Capture at the (+1/0) level of v_O in α-Al₂O₃, alone and with a neighbouring defect"], "method": "Every value is calculated by DFT, and not measured, in our plane-wave PAW DFT code. Each is under its method's name: the screened hybrid HSE06; DD-r²SCAN, which is r²SCAN with a share of 1/ε∞ = 0.322 of unscreened exact exchange; the middle-range hybrid HISS; or plain r²SCAN, whose gap is too narrow. The cell has 190 sites, on r²SCAN's lattice, with one mean-value k-point and smooth cutoffs centred on 510 eV (HSE06 and HISS) and 540 eV (DD-r²SCAN and r²SCAN). Each charge's start came from a search of many sites, shapes and spins in r²SCAN and HSE06, on an earlier build. HSE06 relaxed those starts. To find two states that a downhill path joins, one charge's structure is then given the other charge and relaxed. Each method relaxed both states at those spins, and followed each along the line through the minima, with closed shells kept unpolarised. Lower electronic states were searched for at both minima's structures, and not at the other points. The points take a looser SCF tolerance than the default, which moved a test's energy by under 0.2 meV. Where the carrier leaves its orbital on the defect, the difference of the two curves is extended as a straight line. Levels have Kumagai and Oba's correction (Phys. Rev. B 89, 195205), and count from that method's own band edges. The ions beyond the cell are added, as a second vibration that a point charge displaces, to the relaxation energies, Huang–Rhys factors, light, barriers and cross-sections. Cross-sections follow Alkauskas, Yan and Van de Walle (Phys. Rev. B 90, 075202), on each method's anharmonic curves. All take HSE06's electron–phonon coupling with the bands within 26 meV of the edge, uncorrected for the cell's charge, and a point charge's Sommerfeld factor at HSE06's harmonic mean mass. That analysis is by our own code. There is no spin–orbit coupling, dispersion term, vibrational entropy or narrowing of the gap by vibrations.", "lab_check": {"result": "This kind missed most of the marks that were set before it was compared with measurements. Only its levels passed. The figures are HSE06's, mostly for Si, Ge and GaN, and no gate oxide or silicon nitride was checked.", "levels": "Passed in HSE06 and DD-r²SCAN, and missed in the other two. 55 of 57 were found, and missed by 0.13 eV on average (10% of the gap), and by up to 0.67. DD-r²SCAN's missed by 0.13, HISS's by 0.18 and r²SCAN's by 0.28. Differences within a host missed by 0.14 eV, which is 90% of their mean size, though those over 0.2 eV had the right sign in 93% of pairs. The only three in oxides (Ga₂O₃ and ZnO) were all about 0.4 eV too shallow (34 to 71% of their depth). HSE06's gaps of GaN and AlN are 8% too narrow, and the other hybrids' 5 to 16% too wide. Oxides' gaps may be further off.", "relaxation_energies": "Missed. 20 were too large by 0.17 eV on average (53% of the measured mean), as an offset and not a factor, and the other hybrids' were larger still. In GaN about 0.07 eV of that comes from how the measured ones are defined. Changes within a host were good to 28%, and those over 0.1 eV had the right sign in 96% of pairs. Ten phonon energies were 37% too low, largely as they leave out the ions beyond the cell.", "light": "Missed. All 16 energies were too low, by 0.45 eV on average (17%; DD-r²SCAN's missed by 12% and HISS's by 11%) and by up to 1.3 in ZnO, though changes over 0.2 eV within a host all had the right sign. Ten widths in GaN were within 11% on average, but their order was unreliable.", "cross_sections": "Missed badly. 30 of 44 got a value. The 16 that release under three times their relaxation energy were off by a median factor of 10, and by up to 10⁵. The other 14 were off by a median factor of about 6,000, and by up to 10¹⁰ or more, nearly all too low, as were all 7 at attractive centres.", "barriers": "Missed. The cross-sections' own had a value for only 11, which missed by 0.02 eV on average, or as much as their size. Of the 16 classical barriers on the curves, 8 were under 0.1 eV, and the rest were 0.12 to 2.3 eV. So a high barrier or a small cross-section here doesn't show that the real capture is slow."}, "known_error": "A random sample, of 69 levels of 25 defects, was repeated in HSE06 in a cell about twice as large, at one k-point. In gaps over 2 eV the levels moved by 0.3% of the gap on average, the relaxation energies by 1.5% of their mean and the barriers by 5% of theirs. In narrower gaps those were 1.3%, 7% and 27%, the last mostly in a few cases. Cross-sections typically moved under twofold, but at worst by over 10⁵ (in Ge). By the later, fuller set of those repeats, about one in nine distances between the minima, and one in seven Huang–Rhys factors, moved by 10% or more. Searching 26 crossings in all coordinates changed their barriers by about 20% of their mean, and lowered 5 by over 0.1 eV. In a small cell, VASP's HSE06 repeated 172 sums of the two relaxation energies to 0.3% of their mean in the wider gaps, and to 0.5% in the narrower. In one more it ended in another electronic state, and was 55% higher. A barrier that rests on an extended curve is rough. Searching 61 defects again, with three times the random moves, found a lower state at 7 of their 183 stable charges (4%).", "definitions": "Q is the mass-weighted distance along the straight line from the higher charge's minimum (x = 0) to the lower's (x = 1). A charge's relaxation energy is its energy at the other's structure above its own minimum. Its phonon energy is from the cell's curvature along Q about that minimum, and its Huang–Rhys factor counts the phonons in its relaxation. A barrier on the curves is the least classical energy at which the two states meet, with the carrier at its band's edge. Tunnelling or a crossing off the line can make a real activation energy far lower, and a repulsive centre's field adds to it. Marcus's is (released − λ)²/4λ, for the mean relaxation energy λ, where the two are within twofold. A capture is inverted if it releases more than the final charge's relaxation energy. Light's energies are vertical ones, between the level and that band's edge. They're given where they lie in the gap and both charges keep the carrier on the defect, and don't show that it glows. A width is at half height, for a Gaussian. It takes one vibration along the line for all those in the cell, and so is narrower than they would give wherever soft and stiff ones both take part. A cross-section is for direct capture by many phonons alone, into one final structure, and is the coefficient over √(3kT/m), with the density-of-states mass. It leaves out capture through excited or hydrogen-like states, other vibrations, Auger capture and light, so a real one can be far larger. The carrier is taken to be in its band, though many oxides trap holes by themselves. A host's atom between the sites, with an empty site beside it, has sometimes just swung aside by about 1 Å, with its bonds whole. A small v is a vacancy.", "band_gap_eV": {"HSE06": 8.11, "DD-r²SCAN": 10.15, "HISS": 9.45, "r²SCAN": 7.15}, "level_above_valence_band_eV": {"HSE06": 6.64, "DD-r²SCAN": 7.72, "HISS": 7.37, "r²SCAN": 5.81}, "distance_between_the_minima_u½Å": {"HSE06": 2.96, "DD-r²SCAN": 3.03, "HISS": 3.03, "r²SCAN": 2.94}, "longest_move_of_an_atom_Å": {"HSE06": 0.38, "DD-r²SCAN": 0.39, "HISS": 0.39, "r²SCAN": 0.38}, "part_of_each_relaxation_energy_from_ions_beyond_the_cell_eV": 0.39, "states": [{"charge": 1, "net_spin_μB": 0, "structure_in_HSE06": "One Cl lies on a 4-fold site of O, with 4 Al at 2.15 to 2.29 Å and 8 O at 2.64 to 2.77 Å. A 4-fold site of O is empty, 2.67 Å from the Cl. Of the host's other atoms, these have drawn together: Al–Al from 3.22 to 2.70 Å. Of the host's other atoms, these have drawn apart: O–Al from 1.97 to 2.56 Å. Only an atom's twelve nearest neighbours are counted, and others may be as near as the last.", "relaxation_energy_eV": {"HSE06": 1.63, "DD-r²SCAN": 1.71, "HISS": 1.74, "r²SCAN": 1.6}, "phonon_energy_meV": {"HSE06": 35, "DD-r²SCAN": 35, "HISS": 36, "r²SCAN": 35}, "Huang_Rhys_factor": {"HSE06": 39.0, "DD-r²SCAN": 41.0, "HISS": 41.0, "r²SCAN": 38.0}}, {"charge": 0, "net_spin_μB": 1, "structure_in_HSE06": "One Cl lies on a 4-fold site of O, with 4 Al at 2.17 to 2.33 Å and 6 O at 2.68 to 2.79 Å. A 4-fold site of O is empty, 2.61 Å from the Cl. Of the host's other atoms, these have drawn together: Al–Al from 3.22 to 2.43 Å. Of the host's other atoms, these have drawn apart: O–Al from 1.97 to 3.01 Å.", "relaxation_is_a_rough_one_from_an_extended_curve_in": "r²SCAN", "relaxation_energy_eV": {"HSE06": 1.74, "DD-r²SCAN": 1.91, "HISS": 1.93, "r²SCAN": 1.75}, "phonon_energy_meV": {"HSE06": 40, "DD-r²SCAN": 41, "HISS": 41, "r²SCAN": 39}, "Huang_Rhys_factor": {"HSE06": 38.0, "DD-r²SCAN": 41.0, "HISS": 41.0, "r²SCAN": 38.0}}], "electron_capture": {"reaction": "Cl_O–v_O(+1) + e⁻ → Cl_O–v_O(0)", "centre": "attractive", "energy_released_eV": {"HSE06": 1.47, "DD-r²SCAN": 2.43, "HISS": 2.07, "r²SCAN": 1.34}, "barrier_rests_on_an_extended_curve_in": "DD-r²SCAN, HISS and r²SCAN", "barrier_on_the_curves_eV": {"HSE06": 0.01, "DD-r²SCAN": 0.04, "HISS": 0.0, "r²SCAN": 0.02}, "Marcus's_barrier_eV": {"HSE06": 0.01, "DD-r²SCAN": 0.05, "HISS": 0.01, "r²SCAN": 0.02}, "emitted_light_eV": {"DD-r²SCAN": 0.51, "HISS": 0.14}, "absorbed_light_that_frees_the_carrier_eV": {"HSE06": 3.1, "DD-r²SCAN": 4.14, "HISS": 3.81, "r²SCAN": 2.95}, "doubts_on_the_cross_section": "The coupling along the line is very weak, as it is where symmetry forbids it, so other vibrations, or a band just past the edge, may carry the capture. An attractive centre often captures much faster through its hydrogen-like states.", "direct_multiphonon_cross_section_at_300_K_cm²": {"HSE06": 6.4e-16, "DD-r²SCAN": 3.8e-16, "HISS": 9e-16, "r²SCAN": 3.9e-16}, "its_range_among_the_hybrids_in_decades": 0.4, "in_HSE06": {"coupling_eV_per_u½Å": 0.0033, "coupling_taken_at": "Cl_O–v_O(0)", "Sommerfeld_factor_at_300_K": 10.0, "coefficient_at_300_K_cm³_per_s": 1.2e-08, "cross_section_cm²": {"150 K": 1.4e-15, "450 K": 4e-16}, "its_activation_energy_near_300_K_eV": -0.03}}, "hole_capture": {"reaction": "Cl_O–v_O(0) + h⁺ → Cl_O–v_O(+1)", "centre": "neutral", "energy_released_eV": {"HSE06": 6.64, "DD-r²SCAN": 7.72, "HISS": 7.37, "r²SCAN": 5.81}, "barrier_on_the_curves_eV": {"HSE06": "over 2.5", "DD-r²SCAN": "over 2.5", "HISS": "over 2.5", "r²SCAN": "over 2.5"}, "Marcus's_barrier_eV": {"HSE06": "over 2.5", "DD-r²SCAN": "over 2.5", "HISS": "over 2.5", "r²SCAN": "over 2.5"}, "emitted_light_eV": {"HSE06": 5.01, "DD-r²SCAN": 6.01, "HISS": 5.63, "r²SCAN": 4.2}, "its_width_at_0_K_eV": {"HSE06": 0.67, "DD-r²SCAN": 0.68, "HISS": 0.68, "r²SCAN": 0.66}, "absorbed_light_that_frees_the_carrier_eV": {"DD-r²SCAN": 9.64, "HISS": 9.3}, "doubts_on_the_cross_section": "In HSE06 the capture releases over three times its relaxation energy, where one vibration gives far too little, and other routes usually take over.", "direct_multiphonon_cross_section_at_300_K_cm²": {"HSE06": "under 1e-24", "DD-r²SCAN": "under 1e-24", "HISS": "under 1e-24", "r²SCAN": "under 1e-24"}, "in_HSE06": {"coupling_eV_per_u½Å": 0.023, "coupling_taken_at": "Cl_O–v_O(+1)", "Sommerfeld_factor_at_300_K": 1.0}}, "agreement_between_methods": {"the_level_lies": {"in the gap's upper half": "HSE06, DD-r²SCAN, HISS and r²SCAN"}, "the_lower_barrier_on_the_curves_is": {"the electron's": "HSE06, DD-r²SCAN, HISS and r²SCAN"}, "the_electron's_capture_is": {"not inverted": "HSE06 and r²SCAN", "inverted": "DD-r²SCAN and HISS"}, "the_hole's_capture_is": {"inverted": "HSE06, DD-r²SCAN, HISS and r²SCAN"}, "range_of_λ_among_the_hybrids_as_percent_of_its_mean": 8}, "atoms_in_HSE06": {"orbital_that_takes_the_carrier": "By Löwdin's projections at x = 0.5 and one k-point, which can make like atoms differ, it has 24% on Al1 (mostly p), 21% on Al2 (mostly p), 19% on Al4 (mostly p) and 6% on O2 (mostly p), and 2% on the half of the atoms that is furthest from the defect.", "bonds_and_near_distances_that_change_most_Å_from_+1_to_0": ["O2–Al1 2.104 → 2.557", "Al3–Al1 3.324 → 2.976", "Al2–Al1 2.701 → 2.435", "Al4–Al2 3.597 → 3.745", "Al4–O1 1.938 → 2.064", "O2–Al8 1.901 → 1.780", "Al9–O2 1.967 → 1.864", "Al1–Al4 2.66 → 2.56", "Al1–Cl1 2.191 → 2.270", "Al2–O5 1.938 → 1.868"], "shortest_distances_between_a_vacancy's_neighbours_Å": ["Al–Al 2.70 → 2.43 (3.22 in the perfect crystal)", "Al–Al 2.66 → 2.56 (2.79 in the perfect crystal)", "Al–Al 2.73 → 2.69 (2.65 in the perfect crystal)", "Al–Al 2.83 → 2.86 (2.79 in the perfect crystal)", "Al–Al 3.32 → 2.98 (3.50 in the perfect crystal)", "Al–Al 3.60 → 3.74 (3.50 in the perfect crystal)"], "columns": "atom | place at x = 0, in Å from the defect's middle | move to x = 1, in Å | moments at x = 0 and 1, in μB", "nearest_atoms": ["Cl1 | 0.07 -1.33 0.02 | 0.01 0.06 0.06 | 0.00 0.03", "Al1 | 0.85 0.58 0.74 | -0.07 0.27 -0.26 | 0.00 0.25", "Al2 | 0.84 2.74 -0.89 | 0.06 0.08 -0.06 | 0.00 0.16", "Al3 | -1.58 1.36 -1.39 | 0.04 0.02 0.08 | 0.00 0.03", "Al4 | -1.62 1.36 1.35 | 0.04 -0.11 0.04 | 0.00 0.18", "Al5 | -1.80 -1.39 -1.02 | 0.01 0.01 0.03 | 0.00 0.01", "Al6 | 0.95 -2.83 1.47 | -0.01 0.00 0.01 | 0.00 0.00", "Al7 | 0.87 -2.90 -1.45 | 0.00 0.02 0.03 | 0.00 0.00", "O1 | -2.23 2.58 -0.02 | -0.03 0.01 0.00 | 0.00 0.01", "O2 | -0.60 0.06 2.16 | -0.12 -0.09 0.18 | 0.00 0.06", "O3 | 1.56 1.44 -2.19 | 0.07 0.03 -0.10 | 0.00 0.04", "O4 | 2.50 2.61 -0.02 | 0.10 0.05 -0.05 | 0.00 0.06", "Al8 | -1.52 -1.39 2.98 | -0.04 -0.05 0.05 | 0.00 0.01", "Al9 | 0.88 -0.06 3.45 | -0.05 -0.04 -0.06 | 0.00 0.01", "O5 | 1.57 3.97 -2.19 | 0.01 0.04 -0.03 | 0.00 0.00"]}, "curves_in_HSE06": {"columns": "x | Q in u½Å | the cell's energy in eV above its own minimum, of Cl_O–v_O(+1) | of Cl_O–v_O(0). Brackets mark a point that the curve leaves out, as one charge's electrons are changing their state there or before it, and a dash one that wasn't obtained.", "points": ["-1.27 | -3.78 | 2.631 | –", "-0.97 | -2.88 | 1.431 | –", "-0.67 | -1.97 | 0.625 | –", "-0.34 | -1.00 | 0.151 | (1.787)", "0.00 | 0.00 | 0.000 | 1.350", "0.25 | 0.74 | 0.078 | 0.817", "0.50 | 1.48 | 0.308 | 0.381", "0.75 | 2.22 | 0.692 | 0.099", "1.00 | 2.96 | 1.236 | 0.000", "1.30 | 3.85 | 2.115 | 0.154", "1.59 | 4.71 | 3.208 | 0.612", "1.88 | 5.57 | 4.583 | 1.410", "2.18 | 6.47 | 6.305 | 2.609"]}, "host_crystal": {"primitive_cell_Å": ["-4.7596 0.0000 0.0000", "2.3798 -4.1219 0.0000", "-2.3798 1.3740 4.3321"], "supercell_matrix": [[-2, -3, -1], [0, 2, -1], [3, 0, -1]], "nearest_image_Å": 12.7, "means_over_directions_in_r²SCAN": {"optical_permittivity": 3.1, "static_permittivity": 10.1, "mean_longitudinal_optical_phonon_meV": 108}, "masses_of_one_band_and_valley_in_HSE06": {"electron": {"density_of_states": 0.38, "harmonic_mean": 0.38}, "hole": {"density_of_states": 2.1, "harmonic_mean": 0.9}}}, "run_times": ["HSE06 relaxation and search for lower electronic states in our DFT code, 3 runs (189 atoms): 20 to 24 s each on one H100.", "HSE06 in our DFT code: both charges' relaxations, the points of both curves, and the searches for lower electronic states (189 atoms): 125 s on one H100.", "HSE06 relaxation of the perfect supercell, and band edges in the primitive cell, in our DFT code (190 atoms): 22 s on one H200.", "HSE06 electron–phonon couplings with the band edges in our DFT code (189 atoms): 97 s on one H100.", "DD-r²SCAN in our DFT code: both charges' relaxations, the points of both curves, and the searches for lower electronic states (189 atoms): 173 s on one H100.", "DD-r²SCAN relaxation of the perfect supercell, and band edges in the primitive cell, in our DFT code (190 atoms): 14 s on one H200.", "HISS in our DFT code: both charges' relaxations, the points of both curves, and the searches for lower electronic states (189 atoms): 169 s on one H100.", "HISS relaxation of the perfect supercell, and band edges in the primitive cell, in our DFT code (190 atoms): 28 s on one H200.", "r²SCAN in our DFT code: both charges' relaxations, the points of both curves, and the searches for lower electronic states (189 atoms): 545 s on 32 vCPUs (Intel Xeon 6975P-C).", "r²SCAN relaxation of the perfect supercell, and band edges in the primitive cell, in our DFT code (190 atoms): 12 s on 32 vCPUs (AMD EPYC)."]}